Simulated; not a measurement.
{"formula": "Cs2Th(BO3)2", "space_group": "R-3m", "property": "relaxed structure and formation energy", "method": {"name": "r²SCAN", "program": "our DFT code", "known_error": "On oxides and halides in our tests, it missed measured formation enthalpies by 0.07 eV per atom and volumes by 1% on average. Its competing phases and elements may have used any of our builds. Put on one zero, their energies agreed within 0.13 meV per atom in nine of ten, but about one magnetic run in fifty ended in another state."}, "notes": ["A learned potential took the relaxation's first steps, and DFT finished it. No distortion of lower symmetry was looked for, except any that an order of spins or orbitals brings, so the crystal may be unstable against one.", "The values with spin–orbit coupling rest on a further run, with no atom moved. All the others leave it out. In our tests on ThN and ThTe, the coupling raised the formation energy by 0.01 eV per atom in our DFT code, but by 0.06 and 0.03 in VASP.", "The hull is built from a list of measured and predicted phases of these elements, in the same method. Most of those were relaxed by a learned potential and then loosely by DFT, which in a few left the potential's cell as it was.", "In our tests the cohesive energies of Th to Cm missed by up to 1 eV per atom.", "The formation energy is relative to bcc Cs, fcc Th, α-rhombohedral B and O₂ molecules.", "Our list of phases has no other structure of this formula, so none was compared.", "Thorium has no stable isotope, so this crystal is radioactive.", "The gap in r²SCAN is typically 20 to 30% too narrow, by our tests."], "values": {"formation_energy_eV_per_atom": -2.885, "energy_above_hull_meV_per_atom": 25, "cohesive_energy_eV_per_atom": 6.22, "band_gap_eV": 4.8, "gap_is_direct": true, "least_direct_gap_eV": 4.8, "density_g_per_cm3": 5.35, "volume_Å3_per_atom": 17.37, "magnetic_order": "none", "formation_energy_with_spin_orbit_eV_per_atom": -2.887, "band_gap_with_spin_orbit_eV": 4.8, "least_direct_gap_with_spin_orbit_eV": 4.8, "dimensions_of_bonding": 3, "is_polar": false, "nearest_neighbours_Å": {"B–O": 1.38, "Th–O": 2.32, "Cs–O": 3.08}, "neighbours": {"Cs": "9 O (6 at 3.08 and 3 at 3.55 Å) [3 more O at 4.10 Å]", "Th": "6 O at 2.32 Å [ThO₆ octahedron]", "B": "3 O at 1.38 Å", "O": "1 B at 1.38 Å, 1 Th at 2.32 Å and 3 Cs (2 at 3.08 and 1 at 3.55 Å)"}, "shortest_distances_of_other_pairs_Å": {"Cs–B": 3.48, "Cs–Cs": 3.75}, "lowest_mixture_of_other_formulas": [{"formula": "CsBO2", "space_group": "R-3c", "share_of_atoms": 0.727, "formation_energy_eV_per_atom": -2.429, "structure_is_from": "the Materials Project"}, {"formula": "ThO2", "space_group": "Fm-3m", "share_of_atoms": 0.273, "formation_energy_eV_per_atom": -4.194, "structure_is_from": "the Materials Project"}], "energy_above_that_mixture_meV_per_atom": 25}, "structure": {"cell": {"a": 5.666, "c": 20.616}, "sites": [["Cs", "6c", 0, 0, 0.2111], ["Th", "3a", 0, 0, 0], ["B", "6c", 0, 0, 0.3983], ["O", "18h", 0.141, 0.859, 0.6014]], "relaxed_in": "r²SCAN", "before_relaxation": {"source": "a calculated one, made by putting other elements into a structure from the Materials Project or the Crystallography Open Database and relaxing it with the learned potential PET-OMat", "space_group": "R-3m", "cell": {"a": 5.69, "c": 21.523}, "sites": [["Cs", "6c", 0, 0, 0.2141], ["Th", "3a", 0, 0, 0], ["B", "6c", 0, 0, 0.3958], ["O", "18h", 0.1414, 0.8586, 0.6038]]}}, "notes_on_the_results": {"notes": ["Through its 6 O, Th shares corners with 6 B. Through its 3 O, B shares corners with 3 Th. That count leaves out Cs.", "No moments survive from a start with parallel spins.", "The band gap is direct, at Γ."]}, "run_times": {"relaxation_and_ground_state": ["The learned potential PET-MAD, first guess at the structure, which DFT may not use (11 atoms): 14 s on 4 vCPUs (AMD EPYC).", "Our DFT code, r²SCAN single point, 3 runs (11 atoms): from 8 s (4×4×4 k-mesh, spin-polarised) to 12 s (245 k-points) on 4 vCPUs (Intel Xeon), summing to 28 s.", "Our DFT code, r²SCAN relaxation (11 atoms, 4×4×4 k-mesh, 5 steps): 16 s on 4 vCPUs (Intel Xeon).", "Our DFT code, r²SCAN single point with band energies, 2 runs (11 atoms, 4×4×4 k-mesh): 9 s (bands at 3 k-points) and 14 s (bands at 50 k-points) on 4 vCPUs (Intel Xeon).", "Our DFT code, r²SCAN+SOC single point with band energies (11 atoms, 36 k-points, bands at 8 k-points): 19 s on 4 vCPUs (Intel Xeon).", "Together these used 6.7 vCPU-minutes."]}}